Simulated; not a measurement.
{"formula": "Na5MnS4", "space_group": "Pmmn", "property": "relaxed structure and formation energy", "method": {"name": "r²SCAN", "program": "dft", "known_error": "On compounds other than oxides and halides in our tests, it missed measured formation enthalpies by 0.06 eV per atom and volumes by 1.6% on average. Its competing phases and elements may have used any of our builds. Put on one zero, their energies agreed within 0.13 meV per atom in nine of ten, but about one magnetic run in fifty ended in another state."}, "notes": ["A learned potential took the relaxation's first steps, and DFT finished it. No distortion of lower symmetry was looked for, except any that an order of spins or orbitals brings, so the crystal may be unstable against one.", "The hull is built from a list of measured and predicted phases of these elements, in the same method. Most of those were relaxed by a learned potential and then loosely by DFT, which in a few left the potential's cell as it was.", "In our tests the cohesive energies of 22 transition metals missed by 0.4 eV per atom on average, and a compound carries its elements' errors in proportion.", "A label such as Na1 counts that element's sites, in the structure's order.", "The formation energy is relative to bcc Na, antiferromagnetic δ-Mn (lower in r²SCAN than its usual form) and orthorhombic S₈.", "Our list of phases has no other structure of this formula, so none was compared.", "r²SCAN can choose the wrong magnetic order, or give one to a crystal that really has none."], "caution": "Some of these results are doubtful; see the notes after them.", "values": {"formation_energy_eV_per_atom": -1.17, "energy_above_hull_meV_per_atom": 53, "cohesive_energy_eV_per_atom": 3.21, "band_gap_eV": 0.39, "gap_is_direct": true, "least_direct_gap_eV": 0.39, "density_g_per_cm3": 2.04, "volume_Å3_per_atom": 24.22, "magnetic_order": "ferromagnetic", "kind_of_order_is_decided_in_this_method": true, "net_moment_μB_per_formula_unit": 4.0, "dimensions_of_bonding": 3, "is_polar": false, "nearest_neighbours_Å": {"Mn–S": 2.32, "Na–S": 2.74}, "neighbours": {"Na1": "4 S at 2.74 Å [NaS₄ tetrahedron, angles 105 to 124°]", "Na2": "4 S (1 at 2.75, 2 at 2.79 and 1 at 2.84 Å) [NaS₄, with angles of 81 to 126°]", "Mn": "4 S at 2.32 Å [MnS₄ tetrahedron, angles 103 to 126°]", "S1": "1 Mn at 2.32 Å and 5 Na (1 at 2.74, 2 at 2.75 and 2 at 2.79 Å)", "S2": "1 Mn at 2.32 Å and 5 Na (1 at 2.74, 2 at 2.79 and 2 at 2.84 Å)"}, "shortest_distances_of_other_pairs_Å": {"Na–Na": 3.18, "Na–Mn": 3.57}, "lowest_mixture_of_other_formulas": [{"formula": "Na2S", "space_group": "Fm-3m", "share_of_atoms": 0.6, "formation_energy_eV_per_atom": -1.274, "structure_is_from": "the Materials Project"}, {"formula": "NaMnS2", "space_group": "Pmn2_1", "share_of_atoms": 0.4, "formation_energy_eV_per_atom": -1.146, "structure_is_by_analogy": true}], "energy_above_that_mixture_meV_per_atom": 53}, "structure": {"origin_choice": 2, "cell": {"a": 8.756, "b": 8.914, "c": 6.206}, "sites": [["Na", "2a", 0.25, 0.25, 0.161], ["Na", "8g", 0.0174, 0.5511, 0.2561], ["Mn", "2b", 0.25, 0.75, 0.7734], ["S", "4e", 0.25, 0.5213, 0.9518], ["S", "4f", 0.5146, 0.25, 0.3976]], "relaxed_in": "r²SCAN", "before_relaxation": {"source": "a calculated one from the Alexandria database", "space_group": "Pmmn", "origin_choice": 2, "cell": {"a": 8.808, "b": 8.971, "c": 6.231}, "sites": [["Na", "2a", 0.25, 0.25, 0.1597], ["Na", "8g", 0.0181, 0.5517, 0.2561], ["Mn", "2b", 0.25, 0.75, 0.7741], ["S", "4e", 0.25, 0.5225, 0.9499], ["S", "4f", 0.5159, 0.25, 0.3952]]}}, "notes_on_the_results": {"notes": ["Through its 4 S, Na1 shares edges with 4 Na, and corners with 8 Na (Na–S–Na 91 to 115°) and 4 Mn. Through its 4 S, Na2 shares edges with 3 Na and 1 Mn, and corners with 10 Na (Na–S–Na 79 to 164°) and 2 Mn. Through its 4 S, Mn shares edges with 4 Na, and corners with 12 Na.", "The relaxed crystal is itself among the listed phases, one from Alexandria.", "The band gap is direct, at Γ. Both edges of the gap belong to the majority spin.", "Without a U, the gap in r²SCAN of a compound with moments on an open d shell can be several times too narrow."]}, "run_times": {"relaxation_and_ground_state": ["The learned potential PET-OMat, first guess at the structure, which DFT may not use (20 atoms): 10 s on 4 vCPUs (AMD EPYC).", "r²SCAN single point, 5 runs (20 atoms, spin-polarised): from 11 s to 46 s (both of those: 24 k-points, light settings) on 4 vCPUs, summing to 2.0 min.", "r²SCAN single point, 10 runs (spin-polarised): from 14 s (20 atoms, 72 k-points) to 72 s (80 atoms, 32 k-points) on 16 vCPUs, summing to 4.8 min.", "r²SCAN relaxation (20 atoms, 54 k-points, spin-polarised, 5 steps): 29 s on 16 vCPUs (Intel Xeon).", "r²SCAN single point with band energies, 3 runs (20 atoms, 128 k-points, spin-polarised): from 20 s (bands at 6 k-points) to 44 s (bands at 85 k-points) on 16 vCPUs (Intel Xeon), summing to 1.8 min.", "Together these used 2.0 vCPU-hours."]}}